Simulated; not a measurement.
{"formula": "La2Pd3Ga4Sn", "space_group": "P-4m2", "property": "orbital make-up of the electronic states", "method": {"name": "r²SCAN, with Löwdin's projections of the states", "program": "our DFT code", "known_error": "In our tests on 61 crystals, our DFT code and VASP agreed within 0.05 eV on a centre and 1 point on a share nine times in ten, but another choice of orbitals often changes a share by 10 to 60% of itself, and typically moves a centre by 0.1 eV, or by 0.3 for an early metal's d and 0.7 for a metal's p."}, "notes": ["Our DFT code projects the states on free atoms' orbitals, made orthogonal by Löwdin's method, and our own script averages over energy, so counts and shares are approximate.", "A shell's centre is the mean energy of the middle 80% of its filled states, over all its element's atoms, and its marks are the means around their 10% and 90% points. Its count includes its share of the bonds, so a formally empty shell has one too.", "Energies are from the Fermi level, and states are counted down to −12 eV, or −17 for La 5d, Ga 4s, Ga 4p, Sn 5s and Sn 5p. A shell may have gaps between its marks, so its centre is a mean and needn't be a level. Weight in a distant band can pull a mark far out, and the centre too.", "Densities of states are of both spins, and are converged to about 5%, except beside narrow peaks and in dips. Those at the Fermi level are averaged over about 0.1 eV, so beside a steep edge they take in its tail.", "The rest of the states lies in shells that aren't named, such as most elements' outer s, or in no orbital, as between the atoms. Most metals' empty p shells aren't projected on, so their neighbours' counts and shares take in part of that weight.", "The d shell of La is wide enough to take in part of the neighbours' states, so its weight in the filled states and at the Fermi level can be too high.", "The f shell of La is empty in the free atom, so its count is mixed in from other states, and its weight in the filled states and at the Fermi level depends much on the projection.", "These states are calculated without spin–orbit coupling, which would split Sn 5p."], "structure": {"cell": {"a": 4.354, "c": 10.78}, "sites": [["La", "2g", 0, 0.5, 0.2634], ["Pd", "1a", 0, 0, 0], ["Pd", "2g", 0, 0.5, 0.6218], ["Ga", "1c", 0.5, 0.5, 0.5], ["Ga", "1d", 0, 0, 0.5], ["Ga", "2g", 0, 0.5, 0.8504], ["Sn", "1b", 0.5, 0.5, 0]], "relaxed_in": "r²SCAN", "starting_structure": "a calculated one from the Alexandria database"}, "values": {"filled_shells": {"La 5d": {"electrons_per_atom": 2.0, "centre_eV": -2.32, "lower_mark_eV": -6.8, "upper_mark_eV": -0.2}, "La 4f": {"electrons_per_atom": 0.2, "centre_eV": -1.72, "lower_mark_eV": -4.8, "upper_mark_eV": -0.2}, "Pd 4d": {"electrons_per_atom": 9.2, "centre_eV": -3.34, "lower_mark_eV": -4.7, "upper_mark_eV": -2.0}, "Ga 4s": {"electrons_per_atom": 1.1, "centre_eV": -6.46, "lower_mark_eV": -8.9, "upper_mark_eV": -1.7}, "Ga 4p": {"electrons_per_atom": 2.1, "centre_eV": -2.7, "lower_mark_eV": -6.5, "upper_mark_eV": -0.3}, "Sn 5s": {"electrons_per_atom": 1.2, "centre_eV": -8.01, "lower_mark_eV": -10.0, "upper_mark_eV": -3.0}, "Sn 5p": {"electrons_per_atom": 2.6, "centre_eV": -3.59, "lower_mark_eV": -7.3, "upper_mark_eV": -0.9}}, "states_at_the_fermi_level_per_eV_per_atom": 0.52, "mean_states_per_eV_per_atom_in_ranges_from_the_fermi_level": {"−1.5 to 0 eV": 0.53, "−0.3 to 0 eV": 0.57, "0 to 0.3 eV": 0.46, "0 to 1.5 eV": 0.38}, "shares_at_the_fermi_level_percent": {"Ga 4p": 36, "La 5d": 33, "Pd 4d": 13, "Sn 5p": 4, "Ga 4s": 3, "La 4f": 3, "Sn 5s": 1, "the rest": 6}, "states_at_the_fermi_level_per_eV_per_atom_of_its_element": {"La 5d": 0.88, "La 4f": 0.085, "Pd 4d": 0.22, "Ga 4s": 0.044, "Ga 4p": 0.48, "Sn 5s": 0.04, "Sn 5p": 0.22}}, "ground_state": {"method": "r²SCAN", "program": "our DFT code", "energy_above_hull_meV_per_atom": 37, "magnetic_order": "none"}, "notes_on_the_results": {"notes": ["Within 1.5 eV of the Fermi level the density of states, per eV and atom and averaged over about 0.1 eV, is highest (0.65) at −0.40 eV. Within 1.5 eV of the Fermi level it is lowest (0.27) at +1.10 eV."]}, "run_times": {"this_property": ["Our DFT code, r²SCAN single point with density of states (10 atoms, 256 k-points, 1,350-point k-mesh for the density of states): 33 s on 16 vCPUs (AMD EPYC)."]}}